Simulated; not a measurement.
{"formula": "Bi34Ir3Br37", "space_group": "P1", "property": "relaxed structure and formation energy", "method": {"name": "r²SCAN+rVV10", "program": "dft"}, "notes": ["DFT took every step of the relaxation. No distortion of lower symmetry was looked for, except any that an order of spins or orbitals brings, so the crystal may be unstable against one.", "The values with spin–orbit coupling rest on a further run, with no atom moved. All the others leave it out. In our tests on four compounds of Pb, formation energies lay 0.12 eV per atom below measured enthalpies on average without the coupling, and 0.03 below with it.", "The hull is built from a list of measured and predicted phases of these elements, in the same method. Most of those were relaxed by a learned potential and then loosely by DFT, which in a few left the potential's cell as it was.", "In our tests the cohesive energies of 22 transition metals missed by 0.4 eV per atom on average, and a compound carries its elements' errors in proportion.", "Without spin–orbit coupling, which lowers free atoms of Tl, Pb, Bi and Po, the cohesive energy is too high.", "A label such as Bi1 counts that element's sites, in the structure's order."], "caution": "Some of these results are doubtful; see the notes after them.", "structure": {"cell": {"a": 12.985, "b": 13.072, "c": 16.311, "alpha": 89.5, "beta": 89.63, "gamma": 61.04}, "sites": [["Bi", "1a", 0, 0, 0], ["Bi", "1a", 0.0403, 0.5813, 1.0216], ["Bi", "1a", 0.0169, 0.4069, 0.3341], ["Bi", "1a", -0.0169, 0.4849, 0.8481], ["Bi", "1a", 0.0893, 0.6562, 0.3322], ["Bi", "1a", 0.0923, 0.646, 0.8478], ["Bi", "1a", 0.1631, 0.3179, -0.0295], ["Bi", "1a", 0.2142, 0.2745, 0.5183], ["Bi", "1a", 0.2891, 0.5219, 0.5163], ["Bi", "1a", 0.3079, 0.4771, -0.0167], ["Bi", "1a", 0.3044, 0.9218, 0.8568], ["Bi", "1a", 0.2705, 0.3845, 0.8202], ["Bi", "1a", 0.3321, 0.3389, 0.3226], ["Bi", "1a", 0.3216, 0.9334, 0.3321], ["Bi", "1a", 0.3519, 0.7477, 0.6586], ["Bi", "1a", 0.432, 0.9894, 0.6663], ["Bi", "1a", 0.468, 0.9072, 0.1838], ["Bi", "1a", 0.4208, 0.6906, 0.266], ["Bi", "1a", 0.5438, 0.6028, 0.8446], ["Bi", "1a", 0.5888, 0.7755, 0.3512], ["Bi", "1a", 0.6238, 0.8496, 0.8522], ["Bi", "1a", 0.6272, 0.2722, 0.1867], ["Bi", "1a", 0.6519, 0.6442, 0.1904], ["Bi", "1a", 0.6694, 0.6761, 0.6562], ["Bi", "1a", 0.6789, 0.0812, 0.9948], ["Bi", "1a", 0.6515, 0.1718, 0.5079], ["Bi", "1a", 0.7687, 0.3176, 0.9964], ["Bi", "1a", 0.7869, 0.2932, 0.5523], ["Bi", "1a", 0.7537, 0.139, 0.691], ["Bi", "1a", 0.8508, 0.9486, 0.1878], ["Bi", "1a", 0.9538, 0.177, 0.1894], ["Bi", "1a", 0.9214, 1.0194, 0.537], ["Bi", "1a", 0.9701, 0.5938, 0.5254], ["Bi", "1a", 0.9853, 0.1302, 0.6749], ["Ir", "1a", 0.1522, 0.4648, 0.426], ["Ir", "1a", 0.4866, 0.7971, 0.7578], ["Ir", "1a", 0.8111, 0.1337, 0.0934], ["Br", "1a", 0.068, 0.1948, 0.4261], ["Br", "1a", 0.0739, 0.7887, 0.1021], ["Br", "1a", 0.1038, 0.6664, 0.636], ["Br", "1a", 0.0538, 0.961, 0.2845], ["Br", "1a", 0.1238, 0.8947, 0.7587], ["Br", "1a", 0.1637, 0.0519, 0.0907], ["Br", "1a", 0.2068, 0.2558, 0.2193], ["Br", "1a", 0.2248, 0.1441, 0.7682], ["Br", "1a", 0.2162, 0.7461, 0.4369], ["Br", "1a", 0.2714, 0.9566, 0.5552], ["Br", "1a", 0.2808, 0.5289, 0.2055], ["Br", "1a", 0.31, 0.713, 0.9466], ["Br", "1a", 0.4032, 0.2934, 0.614], ["Br", "1a", 0.4233, 0.5175, 0.7403], ["Br", "1a", 0.4197, 0.1179, 0.422], ["Br", "1a", 0.4366, 0.9812, 0.9763], ["Br", "1a", 0.4344, 0.2541, 0.0717], ["Br", "1a", 0.4937, 0.4125, 0.4043], ["Br", "1a", 0.5441, 0.4837, 0.0775], ["Br", "1a", 0.5319, 0.6175, 0.5392], ["Br", "1a", 0.546, 0.0792, 0.7792], ["Br", "1a", 0.5834, 0.0429, 0.2273], ["Br", "1a", 0.6151, 0.2797, 0.8805], ["Br", "1a", 0.6272, 0.8744, 0.5501], ["Br", "1a", 0.7423, 0.6185, 0.9471], ["Br", "1a", 0.7344, 0.4007, 0.2693], ["Br", "1a", 0.7647, 0.8406, 0.0675], ["Br", "1a", 0.752, 0.4508, 0.7521], ["Br", "1a", 0.8093, 0.5261, 0.4447], ["Br", "1a", 0.7491, 0.1322, 0.3401], ["Br", "1a", 0.823, 0.7522, 0.7369], ["Br", "1a", 0.8637, 0.9463, 0.8768], ["Br", "1a", 0.8748, 0.8086, 0.4214], ["Br", "1a", 0.9203, 0.3859, 0.0908], ["Br", "1a", 0.93, 0.6173, 0.2248], ["Br", "1a", 0.9745, 0.1938, 0.8882], ["Br", "1a", 1.0267, 0.4025, 0.6518]], "relaxed_in": "r²SCAN+rVV10", "before_relaxation": {"source": "a calculated one from the Materials Project", "space_group": "P1", "cell": {"a": 13.099, "b": 13.2, "c": 17.39, "alpha": 89.19, "beta": 89.88, "gamma": 61.06}, "sites": [["Bi", "1a", 0, 0, 0], ["Bi", "1a", 0.0014, 0.6058, 0.9997], ["Bi", "1a", 0.0113, 0.4098, 0.3306], ["Bi", "1a", 0.0281, 0.4413, 0.8534], ["Bi", "1a", 0.0935, 0.6478, 0.3339], ["Bi", "1a", 0.1387, 0.61, 0.8504], ["Bi", "1a", 0.1493, 0.3288, 0.0111], ["Bi", "1a", 0.1967, 0.2715, 0.5168], ["Bi", "1a", 0.2796, 0.5079, 0.5208], ["Bi", "1a", 0.2854, 0.482, 0.0069], ["Bi", "1a", 0.2957, 0.9227, 0.8495], ["Bi", "1a", 0.3042, 0.3366, 0.8633], ["Bi", "1a", 0.3303, 0.3274, 0.3349], ["Bi", "1a", 0.3367, 0.9152, 0.3458], ["Bi", "1a", 0.3473, 0.7387, 0.665], ["Bi", "1a", 0.4278, 0.9792, 0.6673], ["Bi", "1a", 0.4495, 0.9308, 0.1969], ["Bi", "1a", 0.4511, 0.6712, 0.2886], ["Bi", "1a", 0.5363, 0.603, 0.8501], ["Bi", "1a", 0.6121, 0.7901, 0.3431], ["Bi", "1a", 0.6141, 0.8455, 0.8507], ["Bi", "1a", 0.6342, 0.2656, 0.1829], ["Bi", "1a", 0.6418, 0.6722, 0.19], ["Bi", "1a", 0.6665, 0.6562, 0.6683], ["Bi", "1a", 0.6816, 0.071, 0.9995], ["Bi", "1a", 0.6832, 0.0967, 0.5183], ["Bi", "1a", 0.7591, 0.3116, 0.9968], ["Bi", "1a", 0.7813, 0.2608, 0.531], ["Bi", "1a", 0.8167, 0.0117, 0.6685], ["Bi", "1a", 0.863, 0.9452, 0.1856], ["Bi", "1a", 0.9504, 0.1691, 0.1884], ["Bi", "1a", 0.9542, 0.9916, 0.513], ["Bi", "1a", 0.9594, 0.5932, 0.5168], ["Bi", "1a", 0.9652, 0.1298, 0.6527], ["Ir", "1a", 0.1444, 0.46, 0.4257], ["Ir", "1a", 0.4805, 0.791, 0.7589], ["Ir", "1a", 0.8139, 0.1265, 0.0903], ["Br", "1a", 0.0568, 0.1954, 0.417], ["Br", "1a", 0.0667, 0.7716, 0.0891], ["Br", "1a", 0.0866, 0.6678, 0.6227], ["Br", "1a", 0.0903, 0.9362, 0.2586], ["Br", "1a", 0.1301, 0.869, 0.7618], ["Br", "1a", 0.1585, 0.0635, 0.0862], ["Br", "1a", 0.1979, 0.2622, 0.2237], ["Br", "1a", 0.2189, 0.1425, 0.7603], ["Br", "1a", 0.2258, 0.7277, 0.4343], ["Br", "1a", 0.2713, 0.9417, 0.5595], ["Br", "1a", 0.2979, 0.5226, 0.2276], ["Br", "1a", 0.3269, 0.7239, 0.9557], ["Br", "1a", 0.3566, 0.3023, 0.6225], ["Br", "1a", 0.3863, 0.5279, 0.7572], ["Br", "1a", 0.4078, 0.1142, 0.4314], ["Br", "1a", 0.4228, 0.9981, 0.9569], ["Br", "1a", 0.4507, 0.2336, 0.084], ["Br", "1a", 0.4927, 0.3796, 0.4224], ["Br", "1a", 0.5372, 0.4717, 0.0789], ["Br", "1a", 0.5391, 0.5826, 0.5631], ["Br", "1a", 0.5633, 0.0607, 0.7622], ["Br", "1a", 0.5897, 0.0315, 0.2522], ["Br", "1a", 0.6076, 0.2703, 0.8892], ["Br", "1a", 0.625, 0.8577, 0.5603], ["Br", "1a", 0.6895, 0.6417, 0.9595], ["Br", "1a", 0.7327, 0.4064, 0.252], ["Br", "1a", 0.7462, 0.8462, 0.0825], ["Br", "1a", 0.7495, 0.4461, 0.7647], ["Br", "1a", 0.7885, 0.5493, 0.4266], ["Br", "1a", 0.7929, 0.1233, 0.3167], ["Br", "1a", 0.8316, 0.7071, 0.758], ["Br", "1a", 0.8716, 0.9244, 0.892], ["Br", "1a", 0.8735, 0.8039, 0.4136], ["Br", "1a", 0.9173, 0.3827, 0.086], ["Br", "1a", 0.9487, 0.6056, 0.2206], ["Br", "1a", 0.9605, 0.189, 0.8907], ["Br", "1a", 0.9886, 0.3975, 0.6198]]}}, "values": {"formation_energy_eV_per_atom": -0.524, "energy_above_hull_meV_per_atom": 32, "cohesive_energy_eV_per_atom": 2.74, "band_gap_eV": 0.66, "gap_is_direct": false, "least_direct_gap_eV": 0.71, "density_g_per_cm3": 7.29, "volume_Å3_per_atom": 32.74, "magnetic_order": "none", "formation_energy_with_spin_orbit_eV_per_atom": -0.502, "band_gap_with_spin_orbit_eV": 0.79, "least_direct_gap_with_spin_orbit_eV": 0.82, "dimensions_of_bonding": 3, "is_polar": true, "nearest_neighbours_Å": {"Bi–Ir": 2.67, "Bi–Br": 2.88, "Bi–Bi": 2.96}, "neighbours": {"Bi1, Bi3, Bi5, Bi8, Bi9, Bi11, Bi13, Bi15, Bi16, Bi19, Bi21, Bi24, Bi25, Bi27, Bi31 and Bi33": "1 Ir at 2.67 to 2.70 Å and 4 Br at 2.88 to 3.21 Å [BiBr₄, all to one side, with angles of 73 to 171°; more Br from 3.85 Å]", "Bi2": "4 Bi at 3.11 to 3.34 Å and 3 Br (1 at 3.24, 1 at 3.55 and 1 at 3.62 Å) [1 more Br at 3.74 Å]", "Bi4": "4 Bi at 3.04 to 3.34 Å and 4 Br at 3.18 to 3.61 Å [1 more Br at 3.91 Å]", "Bi6": "4 Bi at 3.06 to 3.41 Å and 5 Br at 3.47 to 3.75 Å [1 more Br at 4.16 Å]", "Bi7 and Bi18": "4 Bi at 3.00 to 3.43 Å and 1 Br at 3.44 to 3.54 Å [1 more Br at 3.61 to 3.66 Å]", "Bi10": "3 Br (1 at 2.93, 1 at 3.15 and 1 at 3.48 Å) and 4 Bi at 3.07 to 3.42 Å [1 more Br at 3.68 Å]", "Bi12": "4 Bi at 3.07 to 3.33 Å and 2 Br at 3.45 and 3.58 Å [1 more Br at 3.70 Å]", "Bi14": "3 Bi (1 at 2.98, 1 at 3.00 and 1 at 3.08 Å) and 2 Br at 3.41 and 3.56 Å [3 more Br at 3.68 to 3.74 Å]", "Bi17": "2 Br at 2.92 and 3.48 Å and 4 Bi at 2.98 to 3.43 Å [1 more Br at 3.78 Å]", "Bi20 and Bi29": "4 Bi at 2.96 to 3.22 Å and 1 Br at 3.45 to 3.48 Å [1 more Br at 3.61 to 3.63 Å]", "Bi22 and Bi30": "1 Ir at 2.67 to 2.69 Å and 5 Br at 2.95 to 3.37 Å [more Br from 3.99 Å]", "Bi23 and Bi34": "3 Bi at 2.96 to 3.14 Å and 3 Br (1 at 3.03 to 3.10 and 2 at 3.50 to 3.57 Å) [more Br from 3.82 Å]", "Bi26": "3 Br (1 at 2.95, 1 at 3.26 and 1 at 3.31 Å) and 3 Bi (1 at 2.98, 1 at 3.12 and 1 at 3.22 Å) [1 more Br at 3.69 Å]", "Bi28 and Bi32": "4 Bi at 2.98 to 3.19 Å", "Ir1, Ir2 and Ir3": "6 Bi at 2.67 to 2.70 Å [octahedron]", "Br1, Br6, Br7, Br9, Br10, Br20, Br23, Br24, Br27, Br28, Br32 and Br33": "2 Bi at 2.88 to 3.03 Å (78 to 80° apart)", "Br2 and Br5": "3 Bi at 2.95 to 3.24 Å", "Br3 and Br14": "3 Bi (2 at 2.89 to 2.99 and 1 at 3.45 to 3.47 Å, the nearest two 79 to 80° apart)", "Br4, Br22, Br25 and Br37": "3 Bi at 2.91 to 3.41 Å", "Br8, Br19, Br31 and Br35": "4 Bi (2 at 2.94 to 3.00 and 2 at 3.48 to 3.58 Å, the nearest two 79 to 81° apart)", "Br11, Br15 and Br36": "3 Bi (2 at 2.91 to 3.04 and 1 at 3.54 to 3.57 Å, the nearest two 79 to 80° apart)", "Br12 and Br13": "3 Bi at 3.03 to 3.31 Å", "Br16, Br29 and Br34": "3 Bi (2 at 2.95 to 3.00 and 1 at 3.44 to 3.48 Å, the nearest two 79 to 81° apart)", "Br17, Br18, Br26 and Br30": "3 Bi at 2.93 to 3.27 Å", "Br21": "3 Bi (1 at 2.91, 1 at 2.95 and 1 at 3.45 Å, the nearest two 80° apart)"}, "lowest_mixture_of_other_formulas": [{"formula": "BiBr3", "space_group": "C2/m", "share_of_atoms": 0.631, "formation_energy_eV_per_atom": -0.814, "structure_is_from": "the Materials Project"}, {"formula": "Ir3Bi12Br2", "space_group": "Fddd", "share_of_atoms": 0.23, "formation_energy_eV_per_atom": -0.187, "structure_is_by_analogy": true}, {"formula": "Bi", "share_of_atoms": 0.14}], "energy_above_that_mixture_meV_per_atom": 32}, "notes_on_the_results": {"notes": ["With a gap as narrow as this crystal's, r²SCAN+rVV10 can put the wrong valley lowest, as it does in Ge.", "The crystal's relaxation moved far from the starting structure.", "Through their 1 to 5 Br, Bi1 to Bi27, Bi29 to Bi31, Bi33 and Bi34 each share edges with 0 to 3 Bi, and corners with 2 to 11 Bi (Bi–Br–Bi 51 to 162°). That count leaves out Ir.", "The crystal's strongest bonds, judged by their lengths, formed layers before its relaxation, and now form a three-dimensional network. A bond that joins them, Bi–Br, has shortened from 3.86 to 2.95 Å.", "Started from a learned potential's guess instead, DFT ends with 64 of the 74 atoms over 0.15 Å from the places that are given, by up to 2.13 Å for Bi, in a cell that is strained by up to 5%. That is 182 meV lower for all 74 atoms together.", "The formation energy is relative to rhombohedral Bi, fcc Ir and solid Br₂.", "Another structure of this formula, one from the Materials Project in space group P1 too, is level with the crystal, and has nearly the same volume.", "No moments survive from a start with parallel spins.", "The band gap is indirect, from the zone-boundary point k = (0.5, 0, 0) to the zone-boundary point k = (0, 0, 0.5). The least direct gap lies at the zone-boundary point k = (0.5, 0.5, 0.5). Here k is in the reciprocal axes of the conventional cell.", "Spin–orbit coupling changes the gap by at most a third, and on average narrows the direct gaps by under a third of the least one, so the bands are taken not to be inverted by it. Its band edges weren't searched for again with spin–orbit coupling, so its gap with that may be too wide.", "In our tests on compounds of Rh, Ir, Pd, Pt or Au with oxygen or a halogen, so narrow a gap in r²SCAN+rVV10 was typically 45 to 65% narrower than HSE06's, which may itself be too wide."], "on_the_method": {"known_error": "On compounds with a large volume per atom in our tests, it missed measured formation enthalpies by 0.06 eV per atom and volumes by 1.7% on average. Its competing phases and elements may have used any of our builds. Put on one zero, their energies agreed within 0.13 meV per atom in nine of ten, but about one magnetic run in fifty ended in another state."}}, "run_times": {"relaxation_and_ground_state": ["The learned potential PET-MAD, first guess at the structure, which DFT may not use (74 atoms): 46 s on 4 vCPUs (AMD EPYC).", "r²SCAN+rVV10 single point, 6 runs (74 atoms): from 50 s (8 k-points) to 7.0 min (32 k-points) on 16 vCPUs (Intel Xeon), summing to 20 min.", "r²SCAN+rVV10 relaxation, 7 runs (74 atoms): from 57 s (8 k-points, 2 steps) to 21 min (8 k-points, spin-polarised, 24 steps) on 16 vCPUs (Intel Xeon), summing to 82 min.", "r²SCAN+rVV10 single point with band energies, 3 runs (74 atoms, 12 k-points): from 4.5 min (bands at 15 k-points) to 16 min (bands at 98 k-points) on 16 vCPUs (Intel Xeon), summing to 34 min.", "r²SCAN+rVV10+SOC single point with band energies (74 atoms, 8 k-points, bands at 12 k-points): 15 min on 16 vCPUs (Intel Xeon).", "Together these used 40 vCPU-hours."]}}